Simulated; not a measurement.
{"formula": "CdSb", "space_group": "Pbca", "property": "the gap in a hybrid whose share of exact exchange follows the crystal's screening", "method": {"name": "a dielectric-dependent hybrid, starting from the crystal as relaxed in r²SCAN+rVV10", "program": "dft", "run_in": "DD-r²SCANH", "by_quantity": ["band gap: DD-r²SCANH; without spin–orbit coupling, which may invert its bands"], "in_general": "DD-r²SCANH is r²SCAN with a share 1/ε∞ of exact exchange at every range. Elements beyond Ni bring spin–orbit coupling, except beside some lanthanides. Zero-point motion, narrowing wide gaps by up to 1 eV, is omitted. Allowing for both, over 39 solids (Riemelmoser et al., 2026, Nat. Commun. 17, 8323) its mean error was 0.1 eV for gaps under 4.5 eV and 0.4 above. HSE06 rivals it only below 2 eV. The DFT code gives the permittivity and the levels, and our own scripts find the band edges among them.", "caveats": ["This hybrid has no fitted number, but its authors chose r²SCAN as its base by agreement with measured band gaps, and this crystal may have been among those compared."]}, "caution": "Some of these results are doubtful; see the notes after them.", "values": {"band_gap_by_DD-r²SCANH_in_eV": null, "excess_of_the_least_direct_gap_over_the_band_gap_by_DD-r²SCANH_in_eV": null, "electronic_permittivity_by_r²SCAN": 20.37}, "structure": {"cell": {"a": 6.495, "b": 8.283, "c": 8.573}, "sites": [["Cd", "8c", 0.0457, 0.1207, 0.1334], ["Sb", "8c", 0.1398, 0.574, 0.8966]], "relaxed_in": "r²SCAN+rVV10", "starting_structure": "a measured one from the Crystallography Open Database"}, "notes_on_the_results": {"notes": ["The DFT code calculated the crystal as relaxed in r²SCAN+rVV10, with no atom moved, in the dielectric-dependent hybrid DD-r²SCANH, which here is r²SCAN with 4.9% exact exchange at every range.", "That share is the inverse of the electronic permittivity, which by perturbation theory in r²SCAN is 20.4, the mean of the principal values 19.5, 20.1 and 21.5.", "Band gap in DD-r²SCANH, without spin–orbit coupling: 0.52 eV, indirect, from a point near k = (0.43, 0, 0) to a point near k = (0.28, 0.23, 0.13). At their nearest, the two edges' k-points lie 0.25 Å⁻¹ apart. The least direct gap is 0.76 eV, at a point near k = (0.47, 0, 0). Here k is in the reciprocal axes of the conventional cell.", "The gap with the coupling isn't given. With the coupling, r²SCAN's gap is 0.33 eV, but it may be one between inverted bands, which this hybrid would misjudge. In an ordinary gap the coupling makes about the same change in r²SCAN and in the hybrid, and that couldn't be shown here."], "on_the_method": {"caveats": ["The gap with the coupling isn't given. With the coupling, r²SCAN's gap is 0.33 eV, but it may be one between inverted bands, which this hybrid would misjudge."]}}, "run_times": {"this_calculation": ["r²SCAN DFPT permittivity and Born charges with their ground state (16 atoms, 96 k-points, 1,680-point k-mesh for the field's response in a reduced basis): 6.1 min on 32 vCPUs (AMD EPYC).", "r²SCAN-based global hybrid single point (16 atoms, 54 k-points): 1.7 min on 32 vCPUs (AMD EPYC).", "r²SCAN-based global hybrid single point with band energies (16 atoms, 54 k-points, bands at 8 k-points): 4.2 min on 32 vCPUs (Intel Xeon).", "r²SCAN+SOC single point with band energies (16 atoms, 36 k-points, with a search for the band edges over many further k-points): 27 min on 16 vCPUs (AMD EPYC).", "Together these used 14 vCPU-hours."]}}